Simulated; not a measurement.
{"material": "amorphous Si₅₆B₃₈Ca₆ oxide", "nominal_atomic_percent": {"B": 13.82, "Ca": 2.18, "O": 63.64, "Si": 20.36}, "how_its_cells_were_made": "The learned potential PET-MAD-S 1.6 cooled 6 melts of about 101 atoms (starting temperature 3800 to 4500 K) at 100 to 120 K/ps, with its pressure corrected to DFT's, to 45% of their starting temperature, and then to 300 K in a few ps. VASP, in r²SCAN+rVV10 without spin, then relaxed each glass's atoms and volume at 0 K. Springs kept the hot anions from pairing. So fast a quench leaves more disorder than a real glass has, and the composition may really crystallise or unmix.", "caution": "Some of these results are doubtful; see the notes after them.", "cell": "Number 1 of 6. One cell's values scatter about the glass's.", "atoms_in_the_cell": {"B": 14, "Ca": 2, "O": 63, "Si": 20}, "structure": {"method": "A learned potential's quench, last relaxed in r²SCAN+rVV10 by our DFT code.", "cubic_cell_side_angstrom": 11.385, "positions_angstrom": {"B": [[10.54, 9.02, 8.35], [2.99, 6.41, 7.75], [3.64, 11.04, 1.38], [6.35, 3.98, 2.13], [6.29, 1.96, 7.39], [2.11, 3.13, 4.76], [3.39, 4.98, 0.12], [1.59, 0.84, 5.56], [7.22, 8.49, 7.21], [5.31, 2.67, 5.22], [1.93, 7.06, 2.81], [6.47, 9.25, 9.63], [10.17, 4.03, 10.27], [0.86, 10.6, 8.62]], "Ca": [[8.7, 5.55, 1.19], [8.49, 6.71, 9.39]], "O": [[5.43, 10.05, 9.28], [5.27, 2.16, 6.48], [3.52, 8.83, 5.55], [6.09, 3.75, 4.92], [2.09, 3.85, 3.63], [4.68, 10.26, 0.97], [2.65, 3.65, 5.89], [2.46, 2.6, 8.25], [6.14, 5.24, 1.69], [4.61, 10.78, 6.9], [0.02, 3.4, 10.18], [7.58, 3.85, 2.81], [10.03, 6.87, 0.03], [6.12, 1.02, 8.35], [9.34, 4.02, 11.27], [3.85, 0.87, 1.99], [5.52, 2.93, 1.94], [0.91, 8.38, 5.19], [8.66, 2.99, 5.02], [8.04, 9.61, 6.79], [3.71, 0.53, 9.22], [0.31, 9.06, 0.29], [7.99, 5.58, 4.75], [3.26, 7.37, 8.68], [5.47, 10.1, 4.5], [4.49, 5.58, 10.98], [0.73, 4.47, 7.5], [2.16, 1.99, 10.79], [4.57, 2.05, 4.24], [1.19, 6.0, 2.31], [2.8, 8.57, 11.01], [6.34, 0.62, 2.91], [0.98, 3.55, 1.28], [3.3, 4.78, 1.48], [9.78, 7.45, 5.01], [5.3, 7.64, 1.06], [7.92, 7.16, 6.98], [6.77, 9.19, 10.98], [2.61, 6.89, 3.98], [9.87, 4.73, 9.05], [7.16, 8.5, 8.73], [8.05, 10.56, 4.27], [1.5, 1.87, 4.76], [1.64, 11.24, 6.27], [10.28, 10.01, 5.42], [8.88, 0.66, 6.27], [0.86, 7.31, 9.85], [2.36, 4.58, 10.7], [7.47, 2.64, 7.31], [10.96, 10.3, 8.27], [10.12, 2.82, 7.2], [10.66, 8.15, 7.3], [1.09, 0.49, 8.97], [10.03, 8.55, 9.54], [3.24, 5.09, 8.01], [7.11, 6.26, 11.0], [2.34, 10.63, 1.2], [5.93, 8.48, 6.59], [2.01, 8.24, 2.16], [2.39, 6.71, 6.57], [6.79, 9.48, 2.24], [1.79, 9.59, 8.77], [9.8, 5.36, 6.59]], "Si": [[8.8, 2.24, 6.47], [1.85, 9.13, 0.82], [1.87, 4.52, 2.21], [7.6, 4.04, 4.43], [8.77, 10.54, 5.72], [10.52, 4.34, 7.6], [5.07, 1.6, 2.75], [1.33, 3.36, 11.09], [2.25, 3.95, 7.43], [2.19, 8.22, 9.54], [2.39, 7.74, 5.34], [4.94, 11.28, 8.4], [6.66, 10.51, 3.49], [8.83, 6.43, 5.86], [10.99, 7.91, 10.74], [2.37, 1.39, 9.31], [5.87, 9.16, 0.94], [5.74, 6.21, 0.42], [10.8, 8.53, 5.71], [4.92, 9.53, 5.92]]}}, "density": {"method": "The volume that VASP's r²SCAN+rVV10 gave after the learned potential's quench.", "known_error": "It was 4% from the measured density (root mean square) in 45 oxide glasses and dense films.", "caution": "Some of these results are doubtful; see the notes after them.", "g_per_cm3": 2.03, "notes_on_the_results": {"caution": ["In this cell, 9.6% of the volume lies over 2.2 Å from any atom, where another cell of this glass has 2%. Such holes can put the density, the conductivity and the dielectric constants far under a dense film's."]}}, "thermal_conductivity": {"method": "Calculated by the harmonic theory of Allen and Feldman, in r²SCAN+rVV10 without spin, by our plane-wave PAW DFT code. That relaxed the cell's atoms again at its volume, to 0.003 eV/Å, and found its force constants by perturbation theory, at 500 eV and Γ. They were interpolated to 4×4×4 wavevectors, with the long-ranged forces of the Born charges. A mode's diffusivity sums its couplings to the others by the heat flux, and we gave that sum's delta function a Gaussian's standard deviation of 1.7 meV, which is four spacings of the lower half of the modes. The modes have Bose–Einstein statistics, and the structure is frozen at every temperature. Anharmonicity, the long free paths of sound waves, any electrons' heat and a film's interfaces are left out.", "known_error": "It usually reads low, and it failed its check on films. For about 55 bulk oxide glasses at room temperature, it gave a median 0.8 of the measured value, and 0.65 to 1.1 for eight in ten. About a quarter of those were measured as diffusivities, which we multiplied by our own heat capacities. For 19 oxide and nitride films the median was 0.8 too, but that range was 0.5 to 1.6, and it predicted the changes between one laboratory's films no better than assuming none. In–Zn and In–Ga–Zn oxides read 0.45 to 0.75, and no oxide of Hf or Zr could be checked. Other temperatures are nearly unchecked, and the cold values can be much lower still, as Si₃N₄'s was at 100 K.", "at_300_k_w_per_m_k": 0.689, "along_x_y_and_z_at_300_k_w_per_m_k": [0.606, 0.804, 0.657], "by_temperature_w_per_m_k": {"100 K": 0.367, "150 K": 0.491, "200 K": 0.578, "250 K": 0.641, "300 K": 0.689, "400 K": 0.758, "500 K": 0.803, "600 K": 0.835}}, "dielectric_response": {"method": "Perturbation theory in r²SCAN+rVV10 by our DFT code, on a shifted 2×2×2 mesh, with the ions' part from the harmonic modes at Γ. One soft mode can dominate that part in a cell.", "known_error": "These weren't themselves checked against measurements. In 356 oxide cells both constants were a median 2% above those of a method in VASP, whose static constant erred by about 25% against measured oxides. That one was 1.6 to 1.8 times too high for five of nine films with much La or Zr, and only 0.4 to 0.6 of the four highest measured constants, those of Nb₂O₅, SrTa₂O₆, LaLuO₃ and a bismuth borate.", "electronic_dielectric_constant": 2.1, "static_dielectric_constant": 3.8, "mean_born_charges_e": {"B": 2.18, "Ca": 2.27, "O": -1.57, "Si": 3.2}}, "notes_on_the_results": {"caution": ["In this cell, as last relaxed in r²SCAN+rVV10 by our DFT code, boron has only two neighbours within 2 Å at 1 of 14 sites. The learned potential's fast quench often leaves such atoms, which a real glass needn't have. In r²SCAN+rVV10, cells with them typically have a harmonic mode at 1,800 to 2,100 cm⁻¹, which cells without them lack."]}, "run_times": ["r²SCAN+rVV10 relaxation, perturbation theory with a field and Allen–Feldman sums in our DFT code (99 atoms): 456 s on 16 vCPUs (AMD EPYC)."]}